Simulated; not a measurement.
{"formula": "CsCeZn2Br8", "space_group": "R-3", "property": "orbital make-up of the electronic states", "method": {"name": "r²SCAN+U (U = 1 eV on Ce), with Löwdin's projections of the states", "program": "dft", "known_error": "We haven't tested it with a U on an f shell, and without a U another choice of orbitals often changes a share by 10 to 60% of itself, and typically moves a centre by 0.1 eV, or by 0.3 for an early metal's d and 0.7 for a metal's p."}, "notes": ["The DFT code projects the states on free atoms' orbitals, made orthogonal by Löwdin's method, and our own script averages over energy, so counts and shares are approximate.", "A shell's centre is the mean energy of the middle 80% of its filled states, over all its element's atoms, and its marks are the means around their 10% and 90% points. Its count includes its share of the bonds, so a formally empty shell has one too.", "In our tests against measurement (in arXiv:1505.05245 and arXiv:2007.11150), r²SCAN put the d states of Zn and Cd 1.6 to 3.2 eV too high.", "Energies are from the valence-band top, and states are counted down to −12 eV, or −17 for Cs 5p, Ce 5d, Zn 3d and Br 4p. A shell may have gaps between its marks, so its centre is a mean and needn't be a level. Weight in a distant band can pull a mark far out, and the centre too.", "The U lowers the filled states of the shell that it acts on and raises the empty ones, so these figures depend on its size.", "The shares of the highest filled and the lowest empty state are means over any states that are degenerate with them. Those within 0.3 eV can differ, since a flatter band nearby can outweigh that state.", "The rest of the states lies in shells that aren't named, such as most elements' outer s, or in no orbital, as between the atoms. Most metals' empty p shells aren't projected on, so their neighbours' counts and shares take in part of that weight.", "The empty d shell of Cs isn't projected on, so the other atoms' shares take in part of that weight.", "The d shell of Ce is wide enough to take in part of the neighbours' states, so its weight in the filled states can be too high.", "These states are calculated without spin–orbit coupling, which would split Br 4p, Ce 4f and Cs 5p.", "The remaining notes are on the crystal's structure and ground state.", "In our tests on UO₂, CeO₂ and CeF₃, the gap in r²SCAN+U was about 1 to 3 eV too narrow (against the measured gaps in Chen and Kaltsoyannis, J. Phys. Chem. C 126, 11426, 2022; Lukens et al., Chemical Science, 2023; and Itoh et al., Journal of Luminescence, 2009).", "r²SCAN+U can choose the wrong magnetic order, or give one to a crystal that really has none."], "caution": "The crystal's structure or ground state is in some doubt; see the notes after the results.", "structure": {"cell": {"a": 6.902, "c": 30.203}, "sites": [["Cs", "3a", 0, 0, 0], ["Ce", "3b", 0, 0, 0.5], ["Zn", "6c", 0, 0, 0.2526], ["Br", "6c", 0, 0, 0.3295], ["Br", "18f", 0.0049, 0.3479, 0.5566]], "relaxed_in": "r²SCAN+U (U = 1 eV on Ce)", "starting_structure": "a calculated one from the Alexandria database"}, "values": {"filled_shells": {"Cs 5p": {"electrons_per_atom": 6.0, "centre_eV": -7.08, "lower_mark_eV": -7.1, "upper_mark_eV": -7.0}, "Ce 5d": {"electrons_per_atom": 1.5, "centre_eV": null, "lower_mark_eV": null, "upper_mark_eV": -1.6}, "Ce 4f": {"electrons_per_atom": 1.2, "centre_eV": -0.1, "lower_mark_eV": -1.5, "upper_mark_eV": 0.0}, "Zn 3d": {"electrons_per_atom": 10.0, "centre_eV": -6.05, "lower_mark_eV": -6.1, "upper_mark_eV": -5.5}, "Br 4p": {"electrons_per_atom": 5.5, "centre_eV": -1.92, "lower_mark_eV": -3.7, "upper_mark_eV": -0.8}}, "shares_within_0.3_eV_of_the_valence_band_top_percent": {"Ce 4f": 97, "Br 4p": 3}, "shares_within_0.3_eV_of_the_conduction_band_bottom_percent": {"Ce 4f": 96, "Br 4p": 3, "the rest": 1}, "shares_of_the_highest_filled_state_percent": {"Ce 4f": 100}, "shares_of_the_lowest_empty_state_percent": {"Ce 4f": 96, "Br 4p": 3, "the rest": 2}, "other_spins_edge_below_the_valence_band_top_eV": 0.3, "other_spins_edge_above_the_conduction_band_bottom_eV": 0.85, "top_and_bottom_have_opposite_spins": false}, "ground_state": {"method": "r²SCAN+U", "program": "dft", "energy_above_hull_meV_per_atom": 37, "magnetic_order": "ferromagnetic", "kind_of_order_is_decided_in_this_method": false}, "notes_on_the_results": {"notes": ["Part of Ce 5d lies far down, among the s bands, which pull its lower mark down to −14.1 eV, and can pull its centre too, which comes out at −3.82 eV, so neither is given as a value.", "The highest energy at which Cs 5p holds most of the states is −7.01 eV, and the next band begins 0.85 eV above that.", "The remaining notes are on the crystal's structure and ground state.", "The magnetic order is undecided, since the lowest states are too close to rank with confidence.", "The electrons with a U may settle in several states, and this is the lowest that a search found in this cell."]}, "run_times": {"this_property": ["r²SCAN+U single point with density of states (12 atoms, 5×5×5 k-mesh, 10×10×10 k-mesh for the density of states, spin-polarised): 1.8 min on 16 vCPUs (Intel Xeon)."]}}